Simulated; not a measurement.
{"series": "Guests put into the same voids of amorphous Cu₅₀Zr₅₀, in which only the guest changes", "guest": "Ru", "host": "amorphous Cu₅₀Zr₅₀", "what": "One extra Ru atom, put in turn into each cell's roomiest void and the roomiest that lies 4.5 Å or more from that, and the lowest way that was found out of the place in which it comes to rest. That can be the site of a host atom, which it has pushed away. These are single hops, often uphill or with neighbours moving too, and not a path across the film.", "method": "Plane-wave PAW DFT in our DFT code, in neutral cells at the host's own lattice, with a Gaussian smearing of 0.1 eV and no vibrational terms. r²SCAN relaxed the atoms to about 0.025 eV/Å, and ran climbing-image elastic bands to 0.06, at the one k-point (¼, ¼, ¼) and without the program's default test that a top has only one unstable direction. Its energies are single points with a search for lower electronic states, on a shifted 2×2×2 mesh, with a smooth cutoff centred on 510 eV, and are extrapolated to no smearing. PBEsol and RPBE have the same structures, scaled to the host's volume in that functional, with no relaxation or search of their own, so a very low barrier can come out negative. They start from r²SCAN's state, or for a foreign guest from V to Ni afresh, with a moment on it.", "search": "The learned potential PET-MAD-S 1.6 let the guest fall, up to six times, to any lower state that it found within 2 Å or behind a barrier under 0.3 eV. It then pulled it in up to 16 directions until it rested in a well 2 Å or more away, and relaxed up to six of those paths. r²SCAN ran up to four of the lowest. From r²SCAN's start, another learned potential then made bands to up to 32 points around the guest, and r²SCAN ran up to three of the lowest. Where r²SCAN met a lower start, both searches proposed again from there, for up to six rounds in all. r²SCAN's lowest band from the last start that moves the guest 1.8 Å or more is given, with any that ends in a well preferred. In 1 of the voids a like guest's result pointed to a much lower path or site, so its path, or its whole structure with this guest in its place, was tried too, with more rounds from any lower start. ", "definitions": "The solution energy is the cell's with the guest, less the host's and that of an atom of the guest's element. Where the host relaxed to a lower state once the guest was taken out, that state is the reference (host_settled_by_eV). The barrier is the path's top over its start, and the top over the element is the sum of those two. Any settling of the glass along the path counts in its top and end. An element's reference is its crystal, relaxed in each functional: hexagonal close-packed Ru. A rate is (kT/h) exp(−barrier/kT), with that prefactor assumed, for a guest that is already at the start. It ignores the hop back, and so is no rate of diffusion. Neighbours lie within 0.45 Å of the sum of the two covalent radii. Charges and volumes are Bader's, and are null where the program warned of unstable basins at or beside the guest, and for Be, whose charges proved erratic. Moments are Hirshfeld's, and in a host that is otherwise no magnet a small one on the cell alone may be an artefact. atoms_near lists those within 3.6 Å of the guest, by their x, y and z from it in Å. band is at the one k-point, and gives each image's distance of the guest from its start in Å, and its energy in eV. Of the other bands, an unfinished one was usually stopped as too high, so its top is no saddle, and one to no well ends under 0.05 eV below its top. band's_warnings are the program's own codes. estimated_change_at_a_relaxed_volume_eV comes from the pressures and the bulk modulus, and isn't included in any value.", "lab_check": "This missed its check. In 16 scored cases in glasses of metals alone, the main method's mean barrier was on average 48% from the measured activation energy of diffusion (Hahn et al., 1987; Dörner and Mehrer, 1991; Sharma et al., 1994; Faupel et al., 2003; Rigoni et al., 2024), and too low in all, where our mark was 20%. So these single hops' barriers and rates shouldn't be taken for those of long-range diffusion. Changes between guests in one glass were off by a mean of 0.18 eV, or 65% of their measured size, and 8 of the 8 over 0.3 eV had the right sign. Ag's mean barrier in CuZr was 32% over a doubtful measurement that we had set aside beforehand. No solution energy was checked.", "known_errors": "Sites differ, so in nitrides and carbides a case's mean solution energy has a standard error of about 0.24 eV (34% of its typical size), and its mean barrier one of 0.23 eV (18%). In other hosts those are 0.16 eV (26%) and 0.18 eV (16%). A missed path leaves a barrier too high, and a missed site leaves a solution energy too high and usually its barrier too low. A settling of the glass that no run exposed counts as binding, and leaves a solution energy too low. The later rounds of the search lowered the first round's top by over 0.1 eV in 161 of 791 voids. In 5% of hops the motion across the top is chiefly the host's, so the barrier of the guest's own step may differ. In 15 cases, a search twice as hard from another seed moved 90 solution energies by a mean of 0.24 eV (31% of their mean size): 22 down and 14 up by over 0.1 eV, and at worst by 2.0. It moved 88 barriers by a mean of 0.29 eV (22% of their mean size): 22 down and 24 up by over 0.1 eV, and at worst by 2.5. It moved those 15 cases' mean barriers by a mean of 0.16 eV (12% of their mean size). Going from the one k-point to the mesh moved 1309 barriers of voids and vacancies by a mean of 0.05 eV (5% of their mean size), and a 3×3×3 mesh then moved 16 voids' barriers by a mean of 0.02 eV (1% of their mean size). VASP's r²SCAN, on the same structures, differed from 23 barriers by a mean of 0.005 eV (0.5% of their mean size). The test of a top's order left 13 voids' barriers unchanged, 12 of them in metallic glasses. Three more, in trial cells of nitrides, gave no comparison, as the repeat found a lower start. No larger cell was tried.", "the_host": {"cells": "3 periodic cells with no surface, chosen from four or five for a low energy and no strong Bragg peak, though so small a cell can be partly ordered or demixed. Learned potentials quenched them from the melt (NEP89, under 1 GPa, at about 1 and 6 K/ps). The learned PET-MAD-S 1.6 annealed each briefly and kept whichever of 530 or more local disturbances, swaps of unlike atoms among them, lowered it, and r²SCAN relaxed it to about zero stress. Such a glass can still settle further, and a deposited film can be more porous, less pure or crystalline.", "atoms_in_a_cell": {"Cu": 50, "Zr": 50}, "in_r²SCAN_without_spin": {"density_g_cm3": 7.39, "one_cell's_rough_bulk_modulus_GPa": 120, "states_at_the_Fermi_level_per_eV_and_atom": 0.82}}, "over_the_voids": {"solution_energy_eV": {"count": 6, "mean": {"r²SCAN": -0.7, "PBEsol": -0.5}, "r²SCAN's_range": [-0.96, -0.4], "r²SCAN's_standard_error": 0.1, "methods'_agreement_beyond_0.05_eV": {"on_each_member's_sign": {"agree": 6, "disagree": 0}, "on_each_pair's_order": {"agree": 13, "disagree": 0, "too_close_to_tell": 2}}}, "barrier_eV": {"count": 6, "mean": {"r²SCAN": 0.75, "PBEsol": 0.66}, "r²SCAN's_range": [0.39, 1.02], "r²SCAN's_standard_error": 0.11, "methods'_agreement_beyond_0.05_eV": {"on_each_member's_sign": {"agree": 6, "disagree": 0}, "on_each_pair's_order": {"agree": 10, "disagree": 3, "too_close_to_tell": 2}}}, "top_over_the_element_eV": {"count": 6, "mean": {"r²SCAN": 0.05, "PBEsol": 0.16, "RPBE": 0.0}, "r²SCAN's_range": [-0.19, 0.3], "r²SCAN's_standard_error": 0.07, "methods'_agreement_beyond_0.05_eV": {"on_each_member's_sign": {"agree": 2, "disagree": 1, "too_close_to_tell": 3}, "on_each_pair's_order": {"agree": 10, "disagree": 1, "too_close_to_tell": 4}}}}, "voids": [{"cell": 1, "doubts": ["Some of these results are doubtful; see the notes after them."], "solution_energy_eV": {"r²SCAN": -0.85, "PBEsol": -0.65, "RPBE": -0.82}, "end_over_start_eV": {"PBEsol": 0.72, "RPBE": 0.8}, "log10_of_the_hop's_rate_per_s": {"100 °C": {"r²SCAN": 0.3, "PBEsol": 3.1, "RPBE": 2.2, "spread": 2.8}, "400 °C": {"r²SCAN": 6.2, "PBEsol": 7.7, "RPBE": 7.2, "spread": 1.5}}, "in_r²SCAN": {"start's_distance_from_the_void_Å": 0.4, "at_the_start": {"neighbours": {"Cu": {"count": 1, "shortest_Å": 3.01, "mean_Å": 3.01}, "Zr": {"count": 8, "shortest_Å": 2.52, "mean_Å": 2.77}}, "charge_e": -2.31, "volume_Å³": 25.5, "moment_μB": 0.0, "cell's_moment_μB": 0.5, "atoms_near": "Zr -1.48 1.81 -0.92; Zr 2.22 -0.95 0.77; Zr -0.17 0.17 2.63; Zr 0.10 -2.18 -1.51; Zr 1.51 0.62 -2.15; Zr -2.58 -0.99 0.18; Zr 1.54 2.18 1.05; Cu -1.35 -0.24 -2.68; Zr -0.58 -2.90 1.76"}, "host_atoms_displaced_over_1_Å_at_the_start": {}, "rise_in_the_cell's_pressure_on_insertion_GPa": 1.2, "estimated_change_at_a_relaxed_volume_eV": {"solution_energy": -0.06, "barrier": 0.03}, "at_the_top": {"neighbours": {"Cu": {"count": 4, "shortest_Å": 2.56, "mean_Å": 2.7}, "Zr": {"count": 7, "shortest_Å": 2.45, "mean_Å": 2.89}}, "charge_e": -1.52, "volume_Å³": 21.7, "moment_μB": 0.0, "atoms_near": "Zr -1.61 -0.25 1.83; Zr -0.21 0.54 -2.40; Cu 2.04 -1.48 0.47; Cu 0.59 -2.13 -1.44; Zr 1.91 1.85 0.02; Cu 1.18 0.57 2.35; Zr -2.08 -1.65 -0.85; Cu -0.32 -2.75 0.88; Zr -2.60 1.50 -0.49; Zr -0.33 2.72 1.85; Cu 0.91 -1.84 2.87; Zr 2.94 -0.06 -1.95"}, "moving_most_across_the_top": "Zr, 2.5 Å from the guest", "at_the_end": {"neighbours": {"Cu": {"count": 6, "shortest_Å": 2.52, "mean_Å": 2.77}, "Zr": {"count": 6, "shortest_Å": 2.59, "mean_Å": 2.91}}, "charge_e": -1.33, "volume_Å³": 21.3, "moment_μB": 0.0}, "jump_Å": 2.95, "neighbours_left_behind": 5, "other_atoms_that_moved_over_1_Å": ["Zr 1.2"], "band": [[0.0, 0.0], [0.3, 0.13], [0.7, 0.26], [1.1], [1.6, 0.85], [2.1, 0.79], [2.4, 0.87], [2.5, 1.0], [2.7, 0.98], [2.9, 0.96], [3.0, 0.93]], "other_bands'_tops_eV": ["1.08", "1.08", "1.23", "1.26 (unfinished)", "1.27 (unfinished)"], "moved_with_spin": false, "rise_in_the_cell's_pressure_from_start_to_top_GPa": -0.27}, "notes_on_the_results": {"doubts": ["The end lies under 0.05 eV below the top, on the band or in the single points, so the guest may fall straight back."]}}, {"cell": 1, "took_the_site_of_a_host_atom": "Zr", "solution_energy_eV": {"r²SCAN": -0.72, "PBEsol": -0.41, "RPBE": -0.59}, "barrier_eV": {"r²SCAN": 1.02, "RPBE": 0.82}, "top_over_the_element_eV": {"r²SCAN": 0.3, "PBEsol": 0.51, "RPBE": 0.24}, "end_over_start_eV": {"r²SCAN": 0.45, "PBEsol": 0.34, "RPBE": 0.33}, "log10_of_the_hop's_rate_per_s": {"100 °C": {"r²SCAN": -0.9, "PBEsol": 0.5, "RPBE": 1.8, "spread": 2.7}, "400 °C": {"r²SCAN": 5.5, "PBEsol": 6.3, "RPBE": 7.0, "spread": 1.5}}, "in_r²SCAN": {"start's_distance_from_the_void_Å": 1.8, "at_the_start": {"neighbours": {"Cu": {"count": 4, "shortest_Å": 2.74, "mean_Å": 2.8}, "Zr": {"count": 7, "shortest_Å": 2.49, "mean_Å": 2.88}}, "charge_e": -1.48, "volume_Å³": 22.3, "moment_μB": 0.0, "atoms_near": "Zr -2.40 -0.64 0.15; Zr 2.55 0.34 -0.03; Zr -0.72 -0.14 2.59; Cu -1.76 1.90 -0.90; Cu 1.63 -1.45 1.72; Cu 1.01 2.05 -1.57; Cu -1.28 -1.92 -1.75; Zr -0.79 0.48 -2.90; Zr -0.16 2.98 0.78; Zr 1.51 -2.08 -1.76; Zr -0.02 -3.09 0.52; Cu -2.55 1.61 1.59"}, "host_atoms_displaced_over_1_Å_at_the_start": {"Cu": 3, "Zr": 3}, "rise_in_the_cell's_pressure_on_insertion_GPa": 1.03, "estimated_change_at_a_relaxed_volume_eV": {"solution_energy": -0.05, "barrier": -0.01}, "at_the_top": {"neighbours": {"Cu": {"count": 5, "shortest_Å": 2.69, "mean_Å": 2.9}, "Zr": {"count": 5, "shortest_Å": 2.41, "mean_Å": 2.57}}, "charge_e": -1.38, "volume_Å³": 20.1, "moment_μB": 0.0, "atoms_near": "Zr -1.12 -1.41 -1.60; Zr 1.69 0.78 1.53; Zr -0.51 2.43 -0.69; Zr -1.65 -1.53 1.45; Cu 1.10 -2.44 0.28; Zr 2.26 -0.79 -1.41; Cu -2.74 0.49 -0.06; Cu -1.42 1.56 1.89; Cu 0.59 0.89 -2.84; Cu 2.14 2.06 -1.04; Cu -2.03 1.03 -2.35; Cu -0.26 0.10 3.47"}, "moving_most_across_the_top": "the guest", "at_the_end": {"neighbours": {"Cu": {"count": 5, "shortest_Å": 2.6, "mean_Å": 2.88}, "Zr": {"count": 6, "shortest_Å": 2.43, "mean_Å": 2.69}}, "charge_e": -1.51, "volume_Å³": 20.9, "moment_μB": 0.0}, "jump_Å": 2.2, "neighbours_left_behind": 6, "other_atoms_that_moved_over_1_Å": ["Zr 1.9", "Cu 1.6", "Zr 1.0"], "band": [[0.0, 0.0], [0.3, 0.16], [0.9, 0.36], [1.2, 0.52], [1.5, 0.84], [1.7, 0.91], [1.8, 0.98], [2.0, 0.77], [2.1, 0.54], [2.2, 0.46]], "other_bands'_tops_eV": ["0.98", "0.98", "1.54 (unfinished)", "1.58 (unfinished)", "1.92 (unfinished)"], "moved_with_spin": false, "rise_in_the_cell's_pressure_from_start_to_top_GPa": 0.1}}, {"cell": 2, "solution_energy_eV": {"r²SCAN": -0.84, "PBEsol": -0.71, "RPBE": -0.78}, "barrier_eV": {"r²SCAN": 0.91, "PBEsol": 0.8, "RPBE": 0.7}, "top_over_the_element_eV": {"r²SCAN": 0.07, "PBEsol": 0.09}, "end_over_start_eV": {"PBEsol": 0.34, "RPBE": 0.35}, "log10_of_the_hop's_rate_per_s": {"100 °C": {"r²SCAN": 0.6, "PBEsol": 2.1, "RPBE": 3.4, "spread": 2.8}, "400 °C": {"r²SCAN": 6.3, "PBEsol": 7.2, "RPBE": 7.9, "spread": 1.6}}, "in_r²SCAN": {"start's_distance_from_the_void_Å": 0.5, "at_the_start": {"neighbours": {"Cu": {"count": 4, "shortest_Å": 2.58, "mean_Å": 2.8}, "Zr": {"count": 6, "shortest_Å": 2.48, "mean_Å": 2.72}}, "charge_e": null, "moment_μB": 0.0, "cell's_moment_μB": 1.6, "atoms_near": "Zr -0.79 0.87 2.18; Zr 2.08 -1.32 -0.74; Cu -0.14 -1.73 1.91; Cu -0.70 -1.13 -2.24; Zr 0.79 1.25 -2.26; Zr 2.07 1.73 0.75; Zr -2.24 1.48 -0.89; Zr -2.36 -1.71 -0.09; Cu -0.21 2.93 0.09; Cu -0.06 -3.05 -0.49"}, "host_atoms_displaced_over_1_Å_at_the_start": {}, "rise_in_the_cell's_pressure_on_insertion_GPa": 0.81, "estimated_change_at_a_relaxed_volume_eV": {"solution_energy": -0.03, "barrier": 0.0}, "at_the_top": {"neighbours": {"Cu": {"count": 2, "shortest_Å": 2.51, "mean_Å": 2.69}, "Zr": {"count": 7, "shortest_Å": 2.51, "mean_Å": 2.85}}, "charge_e": -1.73, "volume_Å³": 23.3, "moment_μB": 0.0, "cell's_moment_μB": 1.5, "atoms_near": "Zr -1.81 -1.62 0.60; Cu -0.25 -0.67 -2.41; Zr 1.09 1.78 -1.42; Zr 2.31 -0.98 0.59; Zr -1.94 1.86 -0.21; Zr -0.40 1.10 2.52; Cu 0.30 -1.38 2.49; Zr 0.70 -2.96 -1.43; Cu -2.84 -0.86 -1.72; Zr 2.35 2.14 1.55; Cu 0.10 3.46 0.79; Cu 0.40 -3.37 1.07"}, "moving_most_across_the_top": "the guest", "at_the_end": {"neighbours": {"Cu": {"count": 2, "shortest_Å": 2.52, "mean_Å": 2.63}, "Zr": {"count": 8, "shortest_Å": 2.5, "mean_Å": 2.92}}, "charge_e": -1.82, "volume_Å³": 23.9, "moment_μB": 0.0, "cell's_moment_μB": 0.0}, "jump_Å": 2.11, "neighbours_left_behind": 4, "other_atoms_that_moved_over_1_Å": ["Cu 2.2", "Cu 2.1", "Zr 1.1"], "band": [[0.0, 0.0], [0.1, 0.15], [0.2, 0.32], [0.5, 0.58], [1.0, 1.01], [1.6, 0.79], [2.1, 0.7]], "other_bands'_tops_eV": ["1.04", "0.88 (to no well)", "1.24 (unfinished)", "1.44 (unfinished)", "1.57 (unfinished)"], "moved_with_spin": false, "rise_in_the_cell's_pressure_from_start_to_top_GPa": -0.02}}, {"cell": 2, "solution_energy_eV": {"r²SCAN": -0.43, "PBEsol": -0.26, "RPBE": -0.45}, "barrier_eV": {"r²SCAN": 0.39, "PBEsol": 0.25, "RPBE": 0.26}, "top_over_the_element_eV": {"r²SCAN": -0.04, "PBEsol": -0.01, "RPBE": -0.19}, "end_over_start_eV": {"r²SCAN": 0.19, "PBEsol": 0.06}, "log10_of_the_hop's_rate_per_s": {"100 °C": {"r²SCAN": 7.7, "PBEsol": 9.5, "RPBE": 9.4, "spread": 1.8}, "400 °C": {"r²SCAN": 10.3, "PBEsol": 11.3, "RPBE": 11.2, "spread": 1.0}}, "host_settled_by_eV": {"r²SCAN": 0.06}, "in_r²SCAN": {"start's_distance_from_the_void_Å": 2.9, "at_the_start": {"neighbours": {"Cu": {"count": 4, "shortest_Å": 2.43, "mean_Å": 2.73}, "Zr": {"count": 6, "shortest_Å": 2.49, "mean_Å": 2.75}}, "charge_e": -1.67, "volume_Å³": 21.8, "moment_μB": 0.0, "cell's_moment_μB": 1.4, "atoms_near": "Cu 0.21 -2.18 -1.06; Zr -1.26 0.11 2.15; Cu 0.97 1.94 1.27; Zr 0.31 0.68 -2.46; Zr -2.37 -0.77 -0.89; Zr 2.63 -0.31 -0.09; Zr -1.29 2.45 -0.23; Cu 1.37 -0.45 2.42; Cu 1.55 -2.54 0.99; Zr -1.12 -2.91 1.21"}, "host_atoms_displaced_over_1_Å_at_the_start": {"Cu": 1, "Zr": 1}, "rise_in_the_cell's_pressure_on_insertion_GPa": 1.17, "estimated_change_at_a_relaxed_volume_eV": {"solution_energy": -0.07, "barrier": 0.02}, "at_the_top": {"neighbours": {"Cu": {"count": 2, "shortest_Å": 2.48, "mean_Å": 2.56}, "Zr": {"count": 7, "shortest_Å": 2.51, "mean_Å": 2.81}}, "charge_e": -1.72, "volume_Å³": 22.9, "moment_μB": 0.0, "cell's_moment_μB": 0.9, "atoms_near": "Cu 1.36 -0.17 2.07; Zr 0.34 -1.40 -2.05; Zr -2.10 1.44 0.55; Cu -2.18 -0.40 -1.44; Zr 2.44 0.98 -0.55; Zr -0.24 1.84 -1.97; Zr -0.82 -1.97 1.79; Zr 0.24 2.41 1.75; Cu -1.14 0.30 3.03; Zr 2.56 -2.17 0.28"}, "moving_most_across_the_top": "the guest", "at_the_end": {"neighbours": {"Cu": {"count": 2, "shortest_Å": 2.54, "mean_Å": 2.8}, "Zr": {"count": 7, "shortest_Å": 2.54, "mean_Å": 2.79}}, "charge_e": -1.83, "volume_Å³": 23.7, "moment_μB": 0.0, "cell's_moment_μB": 0.4}, "jump_Å": 2.25, "neighbours_left_behind": 5, "other_atoms_that_moved_over_1_Å": ["Cu 1.3", "Zr 1.3", "Cu 1.2"], "band": [[0.0, 0.0], [0.2, 0.07], [0.8, 0.2], [1.2, -0.03], [1.3, -0.03], [1.7, 0.28], [2.0, 0.49], [2.1, 0.39], [2.2, 0.31], [2.2, 0.28]], "band's_warnings": ["neb_end_point"], "other_bands'_tops_eV": ["0.52", "0.52", "0.95 (unfinished)", "1.11 (unfinished)"], "moved_with_spin": false, "rise_in_the_cell's_pressure_from_start_to_top_GPa": -0.19}}, {"cell": 3, "solution_energy_eV": {"r²SCAN": -0.4, "PBEsol": -0.11, "RPBE": -0.18}, "barrier_eV": {"r²SCAN": 0.48, "PBEsol": 0.42, "RPBE": 0.34}, "top_over_the_element_eV": {"PBEsol": 0.31, "RPBE": 0.16}, "end_over_start_eV": {"r²SCAN": 0.36, "PBEsol": 0.29, "RPBE": 0.22}, "log10_of_the_hop's_rate_per_s": {"100 °C": {"r²SCAN": 6.4, "PBEsol": 7.2, "RPBE": 8.3, "spread": 1.9}, "400 °C": {"r²SCAN": 9.6, "PBEsol": 10.0, "RPBE": 10.6, "spread": 1.0}}, "in_r²SCAN": {"start's_distance_from_the_void_Å": 1.1, "at_the_start": {"neighbours": {"Cu": {"count": 6, "shortest_Å": 2.48, "mean_Å": 2.85}, "Zr": {"count": 6, "shortest_Å": 2.53, "mean_Å": 2.77}}, "charge_e": null, "moment_μB": 0.0, "cell's_moment_μB": 2.0, "atoms_near": "Cu -1.18 -0.47 2.13; Zr 1.75 1.60 -0.86; Cu -0.86 1.77 -1.81; Zr -1.01 -2.32 -0.94; Zr 2.06 -1.77 -0.05; Zr -2.55 1.04 0.31; Cu 1.33 -0.95 2.40; Zr 0.83 -0.63 -2.73; Cu -2.02 -0.31 -2.13; Zr 1.20 1.72 2.15; Cu -0.31 -2.63 1.48; Cu -0.48 3.00 0.36"}, "host_atoms_displaced_over_1_Å_at_the_start": {"Cu": 1}, "rise_in_the_cell's_pressure_on_insertion_GPa": 1.15, "estimated_change_at_a_relaxed_volume_eV": {"solution_energy": -0.06, "barrier": 0.0}, "at_the_top": {"neighbours": {"Cu": {"count": 2, "shortest_Å": 2.66, "mean_Å": 2.68}, "Zr": {"count": 7, "shortest_Å": 2.5, "mean_Å": 2.83}}, "charge_e": null, "moment_μB": 0.0, "cell's_moment_μB": 1.3, "atoms_near": "Zr -0.14 2.48 -0.28; Zr 1.56 -2.06 0.19; Zr -1.01 0.37 -2.42; Cu 0.16 -0.24 2.64; Zr 2.19 0.69 -1.37; Cu -1.95 0.75 1.71; Zr -2.36 -1.31 -0.14; Zr 2.37 1.12 1.71; Cu -1.87 -1.71 2.46; Zr 1.22 -1.95 -2.76"}, "moving_most_across_the_top": "the guest", "at_the_end": {"neighbours": {"Cu": {"count": 3, "shortest_Å": 2.7, "mean_Å": 3.04}, "Zr": {"count": 8, "shortest_Å": 2.53, "mean_Å": 2.93}}, "charge_e": -1.72, "volume_Å³": 23.9, "moment_μB": 0.0, "cell's_moment_μB": 2.6}, "jump_Å": 2.33, "neighbours_left_behind": 6, "other_atoms_that_moved_over_1_Å": ["Zr 2.1", "Cu 1.2", "Zr 1.1"], "band": [[0.0, 0.0], [0.6, 0.14], [1.0, 0.2], [1.4, 0.37], [1.9], [2.1, 0.56], [2.3, 0.48]], "other_bands'_tops_eV": ["0.99", "1.04", "1.11", "1.11 (unfinished)", "1.38 (unfinished)"], "moved_with_spin": false, "rise_in_the_cell's_pressure_from_start_to_top_GPa": -0.04}}, {"cell": 3, "solution_energy_eV": {"r²SCAN": -0.96, "PBEsol": -0.84, "RPBE": -0.92}, "barrier_eV": {"r²SCAN": 0.77, "PBEsol": 0.85, "RPBE": 0.82}, "top_over_the_element_eV": {"r²SCAN": -0.19, "PBEsol": 0.01, "RPBE": -0.1}, "end_over_start_eV": {"r²SCAN": 0.51, "PBEsol": 0.4, "RPBE": 0.35}, "log10_of_the_hop's_rate_per_s": {"100 °C": {"r²SCAN": 2.5, "PBEsol": 1.4, "RPBE": 1.8, "spread": 1.1}, "400 °C": {"r²SCAN": 7.4, "PBEsol": 6.8, "RPBE": 7.0, "spread": 0.6}}, "in_r²SCAN": {"start's_distance_from_the_void_Å": 0.8, "at_the_start": {"neighbours": {"Cu": {"count": 3, "shortest_Å": 2.68, "mean_Å": 2.86}, "Zr": {"count": 8, "shortest_Å": 2.51, "mean_Å": 2.88}}, "charge_e": null, "moment_μB": 0.0, "cell's_moment_μB": 1.4, "atoms_near": "Zr 0.31 0.72 -2.39; Zr 0.69 0.89 2.26; Zr 0.82 -2.27 1.04; Zr -2.43 0.76 0.83; Cu 0.43 -1.98 -1.76; Cu -0.99 2.43 -0.81; Zr 2.74 -0.20 -0.38; Zr -2.09 -2.21 -0.32; Cu -2.42 0.70 -1.92; Zr 1.60 2.85 -0.19; Zr -1.58 -1.61 2.80"}, "host_atoms_displaced_over_1_Å_at_the_start": {}, "rise_in_the_cell's_pressure_on_insertion_GPa": 0.97, "estimated_change_at_a_relaxed_volume_eV": {"solution_energy": -0.04, "barrier": 0.0}, "at_the_top": {"neighbours": {"Cu": {"count": 2, "shortest_Å": 2.72, "mean_Å": 2.85}, "Zr": {"count": 9, "shortest_Å": 2.48, "mean_Å": 3.0}}, "charge_e": -1.8, "volume_Å³": 24.4, "moment_μB": 0.0, "cell's_moment_μB": 0.9, "atoms_near": "Zr -0.99 2.00 1.07; Zr -0.35 -2.22 -1.04; Cu -0.89 1.86 -1.78; Zr 2.35 -1.21 0.81; Zr 1.86 1.40 -1.65; Zr -0.04 -0.41 2.85; Cu 2.08 -1.14 -1.80; Zr -2.79 0.02 -1.24; Zr 2.16 1.72 1.90; Cu -1.38 -2.61 1.69; Cu 0.62 3.33 -0.53; Zr -2.88 -0.49 1.98"}, "moving_most_across_the_top": "Zr, 2.5 Å from the guest", "at_the_end": {"neighbours": {"Cu": {"count": 3, "shortest_Å": 2.73, "mean_Å": 2.85}, "Zr": {"count": 8, "shortest_Å": 2.53, "mean_Å": 2.98}}, "charge_e": null, "moment_μB": 0.0, "cell's_moment_μB": 0.8}, "jump_Å": 2.79, "neighbours_left_behind": 5, "other_atoms_that_moved_over_1_Å": ["Cu 2.4", "Cu 2.3", "Zr 2.2"], "band": [[0.0, 0.0], [0.9, 0.38], [1.2, 0.72], [1.8, 0.9], [2.1, 0.87], [2.6, 0.74], [2.8, 0.49]], "other_bands'_tops_eV": ["1.35", "1.37", "1.46", "1.37 (unfinished)", "1.43 (unfinished)"], "moved_with_spin": false, "rise_in_the_cell's_pressure_from_start_to_top_GPa": 0.04}}], "run_times": ["a search for paths on the learned potential PET-MAD-S 1.6 (101 atoms): 4,075 s on 16 vCPUs (AMD EPYC).", "r²SCAN relaxations and elastic bands in our DFT code, for a guest in a void, 12 runs (101 atoms): 61 to 172 s each on one H200.", "searches for saddles and their ends with a learned potential, and not DFT, 7 runs (101 atoms): 89 to 214 s each on one shared H100.", "searches for lower electronic states, and single points in r²SCAN, PBEsol and RPBE, in our DFT code, 8 runs (100 to 101 atoms): 63 to 321 s each on one H200.", "r²SCAN relaxations and elastic bands in our DFT code, for a guest in a void, 3 runs (101 atoms): 32 to 80 s each on one H100.", "a search for paths on the learned potential PET-MAD-S 1.6 (101 atoms): 973 s on 4 vCPUs (AMD EPYC).", "searches for lower electronic states, and single points in r²SCAN, PBEsol and RPBE, in our DFT code, 2 runs (100 to 101 atoms): 48 to 150 s each on one H100.", "r²SCAN relaxation of an element's crystal in our DFT code (2 atoms): 12 s on 8 vCPUs (AMD EPYC).", "PBEsol relaxation of an element's crystal in our DFT code (2 atoms): 9 s on 8 vCPUs (AMD EPYC).", "RPBE relaxation of an element's crystal in our DFT code (2 atoms): 8 s on 8 vCPUs (AMD EPYC)."]}